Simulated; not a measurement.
{"molecule": "SnCl4", "what": "The cross section and rate for the ionisation of tin tetrachloride by electrons, with its polarisability, in the gas", "formula": "Cl4Sn", "about": "Each species is calculated as one molecule in vacuum, in its lowest form found. Molecules are chosen to fill series, and some have never been made.", "series": ["The ions of MCl4, in the gas", "The ions of SnCl3X, in the gas", "The ions of SnX4, in the gas", "The ions of SnH₄₋ₙClₙ, in the gas", "The ions of SnMe₄₋ₙClₙ, in the gas", "The ions of SnEt₄₋ₙClₙ, in the gas", "The ions of SnF₄₋ₙClₙ, in the gas", "The ions of SnClₙ, in the gas", "The ions of SnCl₄₋ₙBrₙ, in the gas", "The ions of SnCl₄₋ₙIₙ, in the gas", "The ions of SnCl₄₋ₙ(NCO)ₙ, in the gas", "The ions of SnCl₄₋ₙ(NH2)ₙ, in the gas", "The ions of SnCl₄₋ₙ(NHMe)ₙ, in the gas", "The ions of SnCl₄₋ₙ(NMe2)ₙ, in the gas", "The ions of SnCl₄₋ₙ(NEtMe)ₙ, in the gas", "The ions of SnCl₄₋ₙ(OH)ₙ, in the gas", "The ions of SnCl₄₋ₙ(OMe)ₙ, in the gas", "The ions of SnCl₄₋ₙ(OEt)ₙ, in the gas", "The ions of SnCl₄₋ₙ(OtBu)ₙ, in the gas", "The ions of SnCl₄₋ₙ(SMe)ₙ, in the gas"], "method": {"structure": "The lowest form found of the neutral, a singlet, from starts that the learned potential OrbMol-v2 proposed. It was relaxed in ωB97X-D3(BJ), in PySCF.", "cross_section": "The binary-encounter-Bethe (BEB) model of Kim and Rudd (Phys. Rev. A 50, 3954), a formula with no fitted constant, on the binding and kinetic energies of Hartree–Fock orbitals from PySCF 2.15.1. Those are in def2-TZVP. The level with the largest share (79%) of the orbital that ωB97X-D3(BJ)'s ion lacks is moved to ωB97M-V's vertical ionisation energy, as is any that lies above that, and the others keep Hartree–Fock's energies, which are often too deep. The rates depend strongly on those levels, so they're rougher than the peak. It's the total over all the ions that a collision gives, but leaves out excitation followed by autoionisation. Orbitals of like energies are listed together. Atoms beyond Ne have that basis uncontracted, and SBKJC core potentials, after Huo and Kim (Chem. Phys. Lett. 319, 576). Ionisation from those cores is left out.", "on_G₀W₀'s_levels": "The same sum, on ωB97X-D3(BJ)'s orbitals in that basis, with their binding energies from PySCF's G₀W₀ (density-fitted, by analytic continuation), and with no level moved. Each estimates a band of the photoelectron spectrum, without spin–orbit coupling, though beyond about 20 eV a real band often breaks up into satellites. Levels that DFT puts deeper than 40 eV only keep DFT's energies, and are marked so. A level's make-up is Löwdin's, in the free atoms' orbitals.", "dipole_and_polarisability": "ωB97M-V without its VV10 term, in PySCF, with all electrons in x2c-TZVPPall and diffuse functions. The polarisability is the electronic part alone, from the dipole in small static fields."}, "checks_against_measurements": ["On 13 measured peak cross sections of main-group molecules (etchants, CO2 and halides of Si, Ga, Ge and Sn), BEB on Hartree–Fock's levels is off by a mean of 1.54 Å² (20.6%), and it misses the limits that were set beforehand (20% in values, 50% in their differences, and 85% of those with the right sign). Its mean signed error is -9.8%, and its largest is 3.71 Å². Its differences between related molecules are 38% off, and 10 of the 11 that are clearly not zero have the right sign. On those 13, BEB on G₀W₀'s levels is off by 22.7%, and misses the limits too. On 7 more (alcohols, oxides of nitrogen and C2H2), which are too few to judge, the two are off by 12.5% and 20.6%, or 16.1% and 19.5% with a rough value for SiMe4.", "The rates, and the cross sections away from the peak, aren't checked.", "On 240 measured photoelectron bands up to 20 eV, of 50 small closed-shell molecules with no metal (matched in order), G₀W₀ is off by a mean of 0.24 eV (1.6%) and at most 1.0 eV, which passes the limit of 3% that was set beforehand. On 58 measured first bands of closed shells, many with heavy atoms, G₀W₀ is off by a mean of 0.15 eV (1.3%) and at most 0.5 eV, which passes the limit of 3% that was set beforehand. Radicals' aren't checked.", "On 16 measured polarisabilities (of hydrides, halides, three metallocenes and OsO4), ωB97M-V is off by a mean of 0.31 Å³ (3.6%), which passes the limit of 6% that was set beforehand, as do its trends. It had no case like this one, so this counts as unchecked."], "vertical_ionisation_energy_eV": {"ωB97M-V": 12.17, "PBE0-D3(BJ)": 11.6, "r²SCAN-D4": 11.23, "B2GP-PLYP-D3(BJ)": 12.06, "CCSD(T)": 12.21}, "Hartree–Fock_orbitals_[binding_eV,kinetic_eV,electrons]": [[13.2, 24.1, 6, "moved to the ionisation energy"], [13.4, 23.5, 6], [13.8, 22.0, 4], [15.3, 20.1, 6], [18.8, 16.4, 2], [30.0, 14.6, 6], [31.0, 12.6, 2]], "BEB_cross_section_Å²": {"15 eV": 1.37, "20 eV": 5.22, "30 eV": 10.3, "50 eV": 14.3, "70 eV": 15.0, "100 eV": 14.4, "200 eV": 11.1, "500 eV": 6.3, "1000 eV": 3.77}, "its_peak": {"eV": 70, "Å²": 15.0}, "BEB_rate_coefficient_for_Maxwellian_electrons_m³_per_s": {"kT = 2 eV": {"value": 1.8e-16, "with_the_methods'_highest_and_lowest_ionisation_energies": [1.8e-16, 2.6e-16]}, "kT = 3 eV": {"value": 2.1e-15, "with_the_methods'_highest_and_lowest_ionisation_energies": [2.1e-15, 2.6e-15]}, "kT = 5 eV": {"value": 1.7e-14, "with_the_methods'_highest_and_lowest_ionisation_energies": [1.7e-14, 2e-14]}, "kT = 10 eV": {"value": 1e-13, "with_the_methods'_highest_and_lowest_ionisation_energies": [9.9e-14, 1.1e-13]}}, "on_G₀W₀'s_levels": {"G₀W₀_levels_[binding_eV,kinetic_eV,electrons,make-up]": [[12.4, 24.3, 6, "100% Cl 3p"], [12.7, 23.6, 6, "99% Cl 3p"], [12.9, 22.1, 4, "99% Cl 3p"], [14.5, 20.2, 6, "80% Cl 3p"], [17.6, 16.3, 2, "54% Cl 3p, 29% Sn 5s"], [25.5, 14.7, 6, "88% Cl 3s"], [26.5, 12.4, 2, "79% Cl 3s"]], "BEB_cross_section_Å²": {"15 eV": 1.8, "20 eV": 6.02, "30 eV": 11.5, "50 eV": 15.7, "70 eV": 16.3, "100 eV": 15.6, "200 eV": 11.9, "500 eV": 6.73, "1000 eV": 4.02}, "its_peak": {"eV": 68, "Å²": 16.3}, "BEB_rate_coefficient_for_Maxwellian_electrons_m³_per_s": {"kT = 2 eV": 2.2e-16, "kT = 3 eV": 2.5e-15, "kT = 5 eV": 2e-14, "kT = 10 eV": 1.1e-13}, "agreement": "Its first level, at 12.39 eV, is 2% above ωB97M-V's vertical ionisation energy without its spin–orbit shift. Its peak is 9% above that on Hartree–Fock's levels, and its rate at kT = 3 eV is 19% above theirs."}, "in_ωB97M-V": {"dipole_moment_D": 0.01, "mean_polarisability_Å³": 13.8}, "atoms_in_ωB97X-D3(BJ)_Å": "Sn 0.000 0.000 0.000; Cl -1.509 -1.005 -1.375; Cl 2.048 0.006 -0.991; Cl -0.653 2.141 0.411; Cl 0.115 -1.143 1.964", "run_times": ["ωB97X-D3(BJ) relaxations of a neutral species, with its vibrations, and its single points in four functionals and with spin–orbit coupling, and its ions at that structure, its Hartree–Fock orbitals and its dipole in small fields, in PySCF (5 atoms): 490 s on 8 vCPUs (AMD EPYC).", "ωB97X-D3(BJ) single points of a neutral and its cation, with the neutral's Hartree–Fock orbitals and G0W0 levels, in PySCF (5 atoms): 118 s on 4 vCPUs (Intel Xeon)."]}